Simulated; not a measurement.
{"formula": "Sr2Ni2Zn3", "space_group": "C2/m", "property": "electric field gradients and quadrupole couplings", "method": {"name": "r²SCAN", "program": "our DFT code", "known_error": "In our tests on 74 crystals, 83 quadrupole couplings of various elements lay typically 10% from the measured ones, and within 25% four times in five, though small ones can be far off."}, "notes": ["The gradients are for atoms at rest. Vzz is the tensor's principal value of largest size. A coupling is the size of eQVzz/h, for the isotope's tabulated quadrupole moment Q (Stone, IAEA, INDC(NDS)-0833, 2021). A site's number counts its element's sites in the structure's order.", "The gradient at Ni is less sure than the known error says. In our repeats of gradients over 0.3 × 10²¹ V/m² that passed our other checks, our DFT code's and VASP's sizes differed by over a quarter at 17 of 48 sites of Ni and 12 of 44 of Ir, against 4% of all others."], "caution": "Some of these results are doubtful; see the notes after them.", "values": {"sites": {"Sr": {"Vzz_1e21_V_per_m2": -8.5, "asymmetry": 0.58, "isotope": "87Sr", "quadrupole_coupling_size_MHz": 62.7, "highest_NQR_line_MHz": 10.2}, "Ni": {"Vzz_1e21_V_per_m2": 4.29, "asymmetry": 0.68, "isotope": "61Ni", "quadrupole_coupling_size_MHz": 16.8, "highest_NQR_line_MHz": 9.03}, "Zn1": {"Vzz_1e21_V_per_m2": 7.42, "asymmetry": 0.44, "Vzz_axis": "at 90° to its shortest bond (to Ni)", "isotope": "67Zn", "quadrupole_coupling_size_MHz": 21.9, "highest_NQR_line_MHz": 6.34}, "Zn2": {"Vzz_1e21_V_per_m2": 6.14, "asymmetry": 0.27, "Vzz_axis": "at 74° to its shortest bond (to Ni)", "isotope": "67Zn", "quadrupole_coupling_size_MHz": 18.1, "highest_NQR_line_MHz": 5.35}}}, "structure": {"cell": {"a": 10.873, "b": 4.03, "c": 7.344, "beta": 119.86}, "sites": [["Sr", "4i", 0.3662, 0, 0.2369], ["Ni", "4i", 0.3789, 0, 0.8045], ["Zn", "2a", 0, 0, 0], ["Zn", "4i", 0.1637, 0, 0.4266]], "relaxed_in": "r²SCAN", "starting_structure": "a calculated one from the Alexandria database"}, "ground_state": {"method": "r²SCAN", "program": "our DFT code", "energy_above_hull_meV_per_atom": 30, "magnetic_order": "none"}, "notes_on_the_results": {"notes": ["At Sr and Ni, a coarser mesh of k-points may change the gradient by up to a quarter, or by 0.04 × 10²¹ V/m² where it is small."]}, "run_times": {"this_property": ["Our DFT code, r²SCAN single point with electric field gradients, 2 runs (7 atoms): 21 s (1,323 k-points) and 37 s (2,916 k-points) on 16 vCPUs (AMD EPYC)."]}}